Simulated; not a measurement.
{"material": "amorphous Ni₆₉Nb₂₄W₇", "family": "amorphous metals", "design": {"base": "Ni", "second": "W", "second_percent": 7, "third": "Nb", "third_percent": 24, "fourth": null, "fourth_percent": 0}, "nominal_atomic_percent": {"Nb": 24.0, "Ni": 69.0, "W": 7.0}, "method": "One cell of this glass, which learned potentials quenched from the melt and DFT then relaxed. One cell's values scatter about the glass's. So fast a quench leaves more disorder than a real glass has, and the composition may really crystallise or unmix. VASP then calculated the cells in r²SCAN at one k-point, without spin. A cell counts as relaxed if no force is over 0.15 eV/Å. For the moduli, our DFT code relaxed the atoms of this cell further, to a tolerance of 0.01 eV/Å, in r²SCAN at one k-point, at VASP's volume and with spin treated as in VASP. No atom moved by more than 0.03 Å. Our DFT code then relaxed the atoms again under each of six strains, at ±1%. A cell gives no moduli if an atom then moves by over 0.15 Å. One k-point is coarse for a metal, so a finer mesh could move the moduli either way. The moduli are Voigt's averages, an upper bound. Neighbours are counted within the mean of their solid-angle shells, and their means are over the atoms. The mean bond length averages each kind of bond's median. The formation energy is from the elements' crystals and molecules, whose runs had their own cutoff and k-meshes, with no correction.", "check_against_measurements": {"summary": "Against measurements on amorphous metals, this method's mean error, and its root-mean-square error in a change, were: density 3% high and 9% (31 cases); Young's modulus 9% low and 17% (58 cases, and 2 with no value). Over amorphous materials of all sorts, they were 1% high and 2% for 50 bond lengths, and 1% high and 13% for 53 coordination numbers. No formation energy or thermal conductivity was compared. Magnetisations were compared almost only for alloys rich in Fe, Co and Ni. The spins start parallel, so a dilute alloy can keep a moment here and really be no ferromagnet, as Co₄₅Y₅₅ did, with 0.12 T. Moduli for which DFT relaxed the atoms under strain, as here, weren't compared with measurements. In those that were, a learned potential proposed how the atoms shift, which relaxes them less fully, and so gives stiffer values. So this record's method is probably further below measured moduli, on average, than that comparison shows.", "properties": {"density": {"bar": "missed, with an error in a change of 9%, against a bar of 5.5% and 80% for predicting no change", "least_change_taken_as_resolved": "10%"}, "Young's modulus": {"bar": "unchecked", "least_change_taken_as_resolved": "22%"}}}, "atoms_in_the_cell": {"Nb": 24, "Ni": 69, "W": 7}, "density_g_per_cm3": 9.905, "youngs_modulus_gpa": 143.082, "mean_coordination": 12.02, "mean_bond_length_angstrom": 2.602, "formation_energy_ev_per_atom": -0.06, "bulk_modulus_gpa": 222.215, "shear_modulus_gpa": 51.369, "failures": [], "structure_from_the_learned_potential": {"cubic_cell_side_angstrom": 10.824, "positions_angstrom": {"Nb": [[3.265, 7.8, 9.227], [4.362, 5.066, 5.749], [3.302, 10.118, 3.411], [2.549, 4.18, 3.4], [0.335, 2.459, 6.14], [9.179, 10.008, 9.163], [1.023, 2.368, 0.238], [10.345, 1.321, 2.848], [8.247, 3.154, 6.165], [4.75, 0.72, 7.332], [8.869, 5.647, 4.622], [6.12, 4.061, 9.687], [0.182, 10.078, 6.881], [9.427, 3.274, 8.986], [3.281, 7.092, 1.977], [6.965, 4.528, 2.002], [1.321, 6.641, 7.165], [1.429, 10.412, 9.943], [5.912, 10.772, 10.778], [7.754, 9.918, 3.809], [3.614, 1.654, 1.026], [7.134, 1.905, 3.528], [10.668, 6.758, 0.674], [5.946, 9.085, 5.776]], "Ni": [[9.144, 3.274, 3.777], [8.395, 7.891, 5.337], [6.5, 6.477, 5.861], [4.749, 2.712, 3.243], [8.063, 6.657, 1.275], [0.002, 7.053, 5.077], [2.093, 4.886, 1.111], [8.914, 2.891, 1.063], [10.349, 9.144, 0.314], [0.553, 8.19, 9.092], [9.428, 7.569, 3.006], [7.952, 0.603, 1.496], [2.372, 6.381, 4.694], [10.377, 5.812, 8.954], [3.999, 3.113, 7.541], [1.122, 3.874, 8.517], [6.93, 10.692, 8.144], [1.225, 10.65, 1.631], [2.087, 4.227, 6.238], [7.369, 8.061, 7.629], [0.257, 1.389, 8.622], [4.351, 7.729, 4.328], [5.186, 0.525, 4.634], [7.807, 1.515, 9.987], [3.305, 5.397, 8.088], [2.623, 1.652, 9.089], [8.463, 5.021, 10.463], [6.25, 4.366, 7.143], [0.374, 3.592, 2.354], [5.649, 6.607, 1.413], [4.49, 4.19, 1.284], [3.607, 9.989, 5.836], [4.962, 1.922, 9.604], [5.59, 2.631, 5.665], [9.446, 0.931, 5.125], [3.687, 7.515, 6.613], [5.403, 6.467, 7.991], [6.732, 2.237, 7.935], [0.777, 6.08, 2.889], [6.221, 2.371, 0.997], [7.012, 8.989, 9.698], [10.239, 4.85, 6.789], [8.955, 7.536, 9.763], [8.586, 9.836, 6.559], [9.455, 5.082, 2.17], [1.747, 6.029, 9.89], [3.842, 10.439, 9.477], [5.484, 0.415, 2.299], [6.711, 4.413, 4.461], [9.793, 9.901, 2.339], [7.152, 0.761, 5.916], [2.042, 1.765, 2.963], [5.143, 8.982, 8.109], [8.956, 1.2, 7.557], [1.774, 8.319, 0.464], [2.385, 9.355, 7.703], [9.77, 7.641, 7.333], [4.231, 5.941, 10.432], [1.191, 0.261, 4.713], [10.744, 4.409, 0.041], [1.769, 8.692, 5.36], [0.328, 4.556, 4.642], [2.084, 0.867, 7.034], [10.168, 9.391, 4.661], [4.949, 8.399, 10.82], [9.986, 0.78, 0.17], [4.771, 5.456, 3.355], [5.372, 8.882, 2.363], [3.519, 9.943, 1.013]], "W": [[6.626, 6.676, 10.022], [3.199, 3.797, 9.969], [7.782, 8.941, 1.16], [1.009, 8.505, 3.033], [3.191, 1.984, 5.179], [6.764, 7.272, 3.484], [8.104, 5.753, 7.875]]}}, "structure_relaxed_by_dft": {"cubic_cell_side_angstrom": 10.825, "positions_angstrom": {"Nb": [[3.282, 7.818, 9.243], [4.347, 5.061, 5.748], [3.276, 10.115, 3.417], [2.58, 4.195, 3.374], [0.28, 2.45, 6.145], [9.2, 10.001, 9.175], [1.025, 2.375, 0.252], [10.352, 1.354, 2.832], [8.224, 3.117, 6.183], [4.762, 0.731, 7.294], [8.862, 5.649, 4.7], [6.089, 4.041, 9.682], [0.183, 10.064, 6.895], [9.421, 3.318, 8.931], [3.287, 7.104, 1.988], [6.98, 4.525, 2.028], [1.337, 6.645, 7.187], [1.431, 10.41, 9.946], [5.936, 10.796, 10.745], [7.726, 9.908, 3.785], [3.625, 1.602, 1.045], [7.174, 1.89, 3.536], [10.669, 6.713, 0.689], [5.916, 9.076, 5.746]], "Ni": [[9.176, 3.266, 3.86], [8.366, 7.928, 5.328], [6.451, 6.503, 5.834], [4.763, 2.718, 3.237], [8.096, 6.659, 1.247], [0.006, 7.059, 5.082], [2.102, 4.948, 1.108], [8.924, 2.903, 1.064], [10.323, 9.107, 0.378], [0.523, 8.214, 9.088], [9.418, 7.576, 3.008], [7.971, 0.62, 1.465], [2.375, 6.368, 4.712], [10.364, 5.824, 8.945], [4.02, 3.136, 7.545], [1.122, 3.861, 8.488], [6.924, 10.736, 8.19], [1.209, 10.647, 1.614], [2.094, 4.201, 6.222], [7.358, 8.042, 7.609], [0.26, 1.384, 8.633], [4.363, 7.675, 4.343], [5.191, 0.534, 4.607], [7.932, 1.49, 9.956], [3.305, 5.419, 8.081], [2.599, 1.674, 9.082], [8.437, 4.994, 10.467], [6.249, 4.385, 7.13], [0.388, 3.613, 2.332], [5.654, 6.609, 1.424], [4.461, 4.157, 1.276], [3.598, 9.998, 5.834], [4.909, 1.923, 9.635], [5.599, 2.641, 5.663], [9.434, 0.899, 5.105], [3.685, 7.524, 6.623], [5.394, 6.466, 8.007], [6.727, 2.273, 7.969], [0.801, 6.102, 2.901], [6.26, 2.391, 0.968], [7.022, 8.958, 9.671], [10.243, 4.886, 6.773], [8.95, 7.524, 9.772], [8.576, 9.852, 6.609], [9.457, 5.087, 2.269], [1.729, 6.042, 9.875], [3.842, 10.472, 9.456], [5.529, 0.384, 2.268], [6.739, 4.423, 4.488], [9.764, 9.925, 2.36], [7.144, 0.737, 5.924], [2.05, 1.761, 2.962], [5.157, 9.009, 8.121], [8.99, 1.189, 7.561], [1.763, 8.307, 0.444], [2.395, 9.369, 7.691], [9.758, 7.61, 7.304], [4.222, 5.938, 10.461], [1.164, 0.276, 4.722], [10.76, 4.402, 10.818], [1.771, 8.694, 5.33], [0.348, 4.545, 4.617], [2.089, 0.892, 7.025], [10.164, 9.378, 4.676], [4.981, 8.431, 0.024], [10.035, 0.755, 0.197], [4.82, 5.411, 3.342], [5.36, 8.887, 2.423], [3.48, 9.909, 1.014]], "W": [[6.612, 6.656, 10.03], [3.16, 3.822, 9.947], [7.726, 8.952, 1.169], [0.99, 8.534, 2.996], [3.216, 1.968, 5.167], [6.791, 7.254, 3.468], [8.101, 5.736, 7.885]]}}, "run_times": ["tight r²SCAN relaxation in our DFT code, 6 runs (100 atoms): 27 to 52 s each on 16 vCPUs (AMD EPYC).", "r²SCAN relaxations in our DFT code at a strain of each sign, 28 runs (100 atoms): 53 to 244 s each on 16 vCPUs (AMD EPYC)."]}